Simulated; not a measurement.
{"formula": "Sr4GeP", "space_group": "P4/mmm", "property": "orbital make-up of the electronic states", "method": {"name": "r²SCAN, with Löwdin's projections of the states", "program": "our DFT code", "known_error": "In our tests on 61 crystals, our DFT code and VASP agreed within 0.05 eV on a centre and 1 point on a share nine times in ten, but another choice of orbitals often changes a share by 10 to 60% of itself, and typically moves a centre by 0.1 eV, or by 0.3 for an early metal's d and 0.7 for a metal's p."}, "notes": ["Our DFT code projects the states on free atoms' orbitals, made orthogonal by Löwdin's method, and our own script averages over energy, so counts and shares are approximate.", "A shell's centre is the mean energy of the middle 80% of its filled states, over all its element's atoms, and its marks are the means around their 10% and 90% points. Its count includes its share of the bonds, so a formally empty shell has one too.", "Energies are from the Fermi level, and states are counted down to −17 eV. A shell may have gaps between its marks, so its centre is a mean and needn't be a level. Weight in a distant band can pull a mark far out, and the centre too.", "Densities of states are of both spins, and are converged to about 5%, except beside narrow peaks and in dips. Those at the Fermi level are averaged over about 0.1 eV, so beside a steep edge they take in its tail.", "The rest of the states lies in shells that aren't named, such as most elements' outer s, or in no orbital, as between the atoms. Most metals' empty p shells aren't projected on, so their neighbours' counts and shares take in part of that weight.", "The empty d shell of Sr is projected on for the shares, and not for the counts.", "The d shell of Sr is wide enough to take in part of the neighbours' states, so its weight at the Fermi level can be too high."], "caution": "The crystal's structure or ground state is in some doubt; see the notes after the results.", "values": {"filled_shells": {"Ge 4s": {"electrons_per_atom": 1.7, "centre_eV": -7.88, "lower_mark_eV": -8.0, "upper_mark_eV": -7.3}, "Ge 4p": {"electrons_per_atom": 4.4, "centre_eV": -1.55, "lower_mark_eV": -2.3, "upper_mark_eV": -1.2}, "P 3p": {"electrons_per_atom": 4.9, "centre_eV": -2.83, "lower_mark_eV": -3.3, "upper_mark_eV": -1.9}}, "states_at_the_fermi_level_per_eV_per_atom": 0.34, "mean_states_per_eV_per_atom_in_ranges_from_the_fermi_level": {"−1.5 to 0 eV": 0.39, "−0.3 to 0 eV": 0.24, "0 to 0.3 eV": 0.44, "0 to 1.5 eV": 0.55}, "shares_at_the_fermi_level_percent": {"Sr 4d": 82, "Ge 4p": 4, "P 3p": 2, "Ge 4s": 2, "the rest": 12}, "states_at_the_fermi_level_per_eV_per_atom_of_its_element": {"Sr 4d": 0.42, "Ge 4s": 0.031, "Ge 4p": 0.077, "P 3p": 0.033}}, "structure": {"cell": {"a": 5.268, "c": 7.436}, "sites": [["Sr", "4i", 0, 0.5, 0.2538], ["Ge", "1a", 0, 0, 0], ["P", "1d", 0.5, 0.5, 0.5]], "relaxed_in": "r²SCAN", "starting_structure": "a calculated one from the Alexandria database"}, "ground_state": {"method": "r²SCAN", "program": "our DFT code", "energy_above_hull_meV_per_atom": 25, "magnetic_order": "ferromagnetic", "kind_of_order_is_decided_in_this_method": false}, "notes_on_the_results": {"notes": ["Within 1.5 eV of the Fermi level the density of states, per eV and atom and averaged over about 0.1 eV, is highest (1.17) at −1.25 eV. It stays above half of that from −1.98 to −1.12 eV, which reaches beyond those 1.5 eV. Within 1.5 eV of the Fermi level it is lowest (0.073) at −0.90 eV.", "The remaining notes are on the crystal's structure and ground state.", "The magnetic order is undecided, since a rougher run with opposed spins, which are slight within the atomic spheres, ended near or below parallel spins and wasn't followed up. DFT often gives a metal weak moments that the real one lacks, so this one's may not be real."]}, "run_times": {"this_property": ["Our DFT code, r²SCAN single point with density of states, 4 runs (6 atoms, 245 k-points, 1,521-point k-mesh for the density of states, spin-polarised): 25 to 38 s each on 16 vCPUs (AMD EPYC), summing to 2.0 min.", "Of these, the runs added for the analysis of the shells (methods run: r²SCAN) used 17 vCPU-minutes.", "Of these, the runs added for the analysis of the Fermi level (methods run: r²SCAN) used 15 vCPU-minutes.", "A calculation may also rest on runs that weren't added for it."]}}